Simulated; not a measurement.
{"formula": "ZnVMoO4", "space_group": "C2/c", "property": "band gap", "method": {"name": "HSE06, without phonons or spin–orbit coupling", "program": "dft", "known_error": "In our tests on 44 magnetic insulators of 3d metals, HSE06 missed the measured gap, mostly an edge of absorption, by 0.7 eV on average, and was usually too wide."}, "notes": ["An atomic sphere holds only a third to three quarters of a 4d or 5d ion's spin.", "Coordinates of k are in the reciprocal axes of the conventional cell.", "The remaining notes are on the crystal's structure and ground state.", "The gap in r²SCAN+U may be too narrow, but a U on Mo or W can also open a gap in a crystal that is really a metal.", "r²SCAN+U can choose the wrong magnetic order, or give one to a crystal that really has none.", "With a U, an order of the d orbitals can distort a crystal far more than it really does."], "caution": "Some of these results are doubtful; see the notes after them.", "structure": {"cell": {"a": 8.543, "b": 8.617, "c": 6.031, "beta": 134.48}, "sites": [["Zn", "4e", 0, 0.3756, 0.25], ["V", "4c", 0.25, 0.25, 0], ["Mo", "4a", 0, 0, 0], ["O", "8f", 0.0071, 0.2463, 0.9855], ["O", "8f", 0.2447, 0.0164, 0.9933]], "relaxed_in": "r²SCAN+U (U = 1 eV on V and 2.7 eV on Mo)", "starting_structure": "a calculated one from the Alexandria database"}, "values": {"band_gap_eV": 1.94, "gap_type": "indirect", "valence_top_at": "zone-boundary point k = (0, 0, 0.5)", "conduction_bottom_at": "zone-boundary point k = (0.5, 0.5, −0.5)", "least_direct_gap_eV": 2.21, "least_direct_gap_at": "zone-boundary point k = (0.5, 0.5, −0.5)", "sizes_of_the_largest_moments_within_atomic_spheres_μB": {"Mo": 1.61, "V": 1.54}}, "ground_state": {"method": "r²SCAN+U", "program": "dft", "energy_above_hull_meV_per_atom": 7, "band_gap_eV": 1.16, "magnetic_order": "antiferromagnetic"}, "notes_on_the_results": {"notes": ["HSE06 can hold up moments and open a false gap in a compound of a 4d or 5d metal that is really a metal, as many ruthenates and molybdates are.", "The remaining notes are on the crystal's structure and ground state.", "The crystal's structure is within 0.1 Å of space group Imma.", "The crystal's relaxation began in space group Imma with 14 atoms in the primitive cell, and didn't keep that symmetry.", "A U works against bonds between atoms of Mo or W, and favours moments in their place: in our tests with r²SCAN, it removed the pairs of MoO₂'s measured structure, and took the real La₂Mo₂O₇ from 9 to 67 meV per atom above the hull. Here such atoms have moments and lie near enough to bond, so those moments, the structure and any gap may be false, and the crystal may seem more stable than it is."]}, "run_times": {"this_property": ["HSE06 single point with band energies (14 atoms, 48 k-points, bands at 3 k-points, spin-polarised): 53 s on 16 vCPUs (AMD EPYC)."]}}